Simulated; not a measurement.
{"formula": "Sr2Si2Se5", "space_group": "P2_1/c", "property": "point defect", "of": {"defect": "I on Se's site", "site": ["Se", "4e", 0.3311, 0.5086, 0.2872]}, "method": {"name": "r²SCAN+rVV10 supercell at one k-point, searched from several starting structures in PBEsol, corrected for its size, and set against HSE06's band edges", "program": "VASP 6.6.1, with our DFT code for the band edges and the permittivity, and pydefect 0.10.1 for the correction"}, "notes": ["Charges from +1 to −1 were calculated, in a supercell of 72 atoms whose images lie 12.0 Å apart. There, at one mean-value k-point, away from Γ, VASP relaxed twelve defect structures with PBEsol, and then, with r²SCAN+rVV10, the best at each charge that the defect held. A relaxation stops, often at its first step in the second functional, once it is predicted to gain under 4 meV more in the first or 8 meV in the second, and that gain is counted. One that runs out of steps may have up to 50 meV left. The size correction (after Kumagai and Oba) uses a static permittivity of 10.3 to 12.6 by axis. Of three sites it is on the one that is lowest at a charge of +1, by 0.53 and 0.62 eV in PBEsol. Its other charges were started only there, and on another site its levels may differ. Of the five sites that Se has, only three were calculated.", "The remaining notes are on the crystal's structure and ground state.", "The gap in r²SCAN+rVV10 is typically 20 to 30% too narrow, by our tests."], "caution": "Some of these results are doubtful; see the notes after them.", "values": {"host_band_gap_eV": 2.85, "stable_charges": [1], "further_charges_may_be_stable": true, "transition_levels": [], "formation_energy_with_fermi_level_at_valence_band_top_eV": {"+1": -0.57}, "formation_energy_with_fermi_level_in_mid_gap_eV": 0.85, "growth_for_these_energies": {"favours_the_defect": "most", "chemical_potentials_from_elements_at_0_K_eV": {"I": -1.06, "Se": -0.86}, "in_equilibrium_with": ["I₂ gas at 1000 K and 1 bar", "elemental Si", "solid Sr₂SiSe₄ from our own calculations"]}}, "structure": {"cell": {"a": 8.367, "b": 12.18, "c": 12.033, "beta": 130.97}, "sites": [["Sr", "4e", 0.0165, 0.1614, 0.4681], ["Sr", "4e", 0.4546, 0.6987, 0.521], ["Si", "4e", 0.161, 0.0507, 0.1583], ["Si", "4e", 0.49, 0.0174, 0.6911], ["Se", "4e", 0.0735, 0.2001, 0.2193], ["Se", "4e", 0.0937, 0.0845, 0.9386], ["Se", "4e", 0.2602, 0.5557, 0.9646], ["Se", "4e", 0.3311, 0.5086, 0.2872], ["Se", "4e", 0.4732, 0.7055, 0.7935]], "relaxed_in": "r²SCAN+rVV10", "starting_structure": "a guess, made by putting other elements into another crystal's structure, and relaxing or resizing it with learned potentials"}, "ground_state": {"method": "r²SCAN+rVV10", "program": "our DFT code", "energy_above_hull_meV_per_atom": 0, "magnetic_order": "none"}, "notes_on_the_results": {"notes": ["Aligned by the mean electrostatic potential, HSE06's valence-band top lies 0.31 eV below r²SCAN+rVV10's, and its conduction-band bottom 0.19 eV above r²SCAN+rVV10's, whose gap is 2.35 eV with the supercell's settings. Unless it is said below, a deep level stays put while those edges move, so its depth changes by that edge's shift.", "At a charge of +1, it has 4 Sr at 3.20 to 3.66 Å, 1 Si at 3.44 Å and 6 Se at 3.62 to 3.79 Å, where Se had 1 Si at 2.28 Å, 4 Sr at 3.08 to 3.56 Å and 6 Se at 3.54 to 3.82 Å, and one Si atom has moved 1.0 Å away from the defect's site. At a charge of −1, it has 4 Sr at 3.25 to 3.44 Å, 1 Si at 3.52 Å and 7 Se at 3.60 to 3.94 Å, where Se had 1 Si at 2.28 Å, 4 Sr at 3.08 to 3.56 Å and 7 Se at 3.54 to 3.91 Å, and one Si atom has moved 1.3 Å away from the defect's site.", "The following capture's numbers are only for information, and aren't settled, since the energy of one of its two charges isn't. At a charge of 0 the defect can capture a hole from the valence-band top, which frees 2.37 eV. The atoms then move, by 4.9 amu^½ Å in mass-weighted distance, and give 0.63 eV to phonons, so the emission peaks at 1.74 eV. Of that relaxation, 0.10 eV is the correction for the cell's size, mostly for the ions' polarisation beyond it. The motion and its forces are only those within the cell. By the forces that set off that motion, the phonons' mean energy is 26 meV, and so the Huang–Rhys factor is 24. That makes the band 0.30 eV wide at half its height in the cold, and 0.44 eV at 300 K. The two states' parabolas cross 1.2 eV up, which is the classical barrier to capture without light. Any error in HSE06's gap passes into these energies. This capture is at the level (+1/0), 2.37 eV above the valence-band top and 0.48 eV below the conduction-band bottom. That isn't among the levels above, since the state at a charge of 0 misses being stable by 0.04 eV where it comes nearest. In that state the electron traps itself. 28% of its orbital is on one Si, with 34% in all on three Se and 6% on another Si nearby. The first Si's 3 bonds to Se, of 2.26 to 2.36 Å, lengthen by between 0.02 and 0.27 Å, and its bond to Si, of 2.35 Å, shortens by 0.03 Å.", "At a charge of −1, but for the move of the conduction-band bottom to HSE06's, electrons are bound hardly more deeply than in the perfect crystal, if at all, and may lie on the host. So that charge isn't counted. Whether a charge more negative than +1 is stable isn't known, since that turns on an energy that this method can't give.", "These numbers aren't settled, and are only for information. With the Fermi level at the valence-band top, the formation energy came out at 1.80 eV at a charge of 0 and 4.08 eV at −1. Counted from the valence-band top, the runs put the level (+1/−1) at 2.33 eV.", "I₂ is taken as no richer than at 1000 K and 1 bar, and all else is at 0 K. With the Fermi level less than 0.57 eV above the valence-band top its energy is below zero, so it would form until it had pushed the Fermi level back.", "Only the nearest neighbours are listed, so longer bonds may be left out. HSE06 often makes so wide a gap too narrow, by a few tenths of an eV or, in the widest, by over 2 eV, so levels may lie further from one edge or both than is given, and one just inside the true gap may be missed. The edges' error also passes into the formation energies of charged states, and of those with a shallow or localised carrier."], "on_the_method": {"known_error": "Twenty donors' levels were 0.15 eV from measured ones on average, but the seven deeper than 0.1 eV were 0.4 off and the worst 1.4; formation energies were 0.5 eV off for Schottky and Frenkel pairs, nearly all in halides, and a like calculation of neutral oxygen vacancies was 0.8 eV off."}}, "run_times": {"this_property": ["Our DFT code, r²SCAN single point (36 atoms, 12 k-points): 27 s on 4 vCPUs (AMD EPYC).", "Our DFT code, r²SCAN single point (36 atoms, 54 k-points): 24 s on 16 vCPUs (AMD EPYC).", "Our DFT code, r²SCAN single point with band energies, 4 runs (36 atoms): from 17 s (12 k-points, bands at 15 k-points) to 50 s (12 k-points, bands at 55 k-points) on 16 vCPUs, summing to 2.3 min.", "Our DFT code, HSE06 single point with band energies (36 atoms, 8 k-points, bands at 6 k-points): 12 min on 32 vCPUs (Intel Xeon).", "Our DFT code, r²SCAN DFPT Γ-point phonons, permittivity and Born charges with their ground state (36 atoms, 24 k-points, further k-points of its own for the field's response): 7.5 min on 16 vCPUs (Intel Xeon).", "pydefect, finite-size charge corrections, 26 runs: 2 to 5 s each on 4 vCPUs, summing to 75 s.", "Its runs, timed or not, include those on the perfect crystal, and any on an element, but not those behind its hull of competing phases."]}}